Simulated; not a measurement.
{"formula": "SnO(SO4)", "space_group": "C2/c", "property": "spin–orbit splittings at the band edges", "method": {"name": "r²SCAN with spin–orbit coupling", "program": "dft", "known_error": "In our tests on 11 semiconductors with no atom heavier than tellurium, r²SCAN's split-off energies were typically 5% under the measured ones (in Carrier and Wei, arXiv:cond-mat/0403409), while its gaps are usually too narrow, and its spin splittings have had only one test against measurement (Sakano et al., arXiv:1205.3005)."}, "notes": ["The bands, and so the gap, were made self-consistent with spin–orbit coupling, with no atom moved.", "The crystal has an inversion, which with time reversal keeps every level twofold, so no band's spins are split.", "Coordinates of k are in the reciprocal axes of the conventional cell.", "The remaining notes are on the crystal's structure and ground state.", "The gap in r²SCAN is typically 20 to 30% too narrow, by our tests."], "structure": {"cell": {"a": 6.978, "b": 8.288, "c": 7.085, "beta": 115.76}, "sites": [["Sn", "4a", 0, 0, 0], ["S", "4e", 0, 0.3361, 0.25], ["O", "4e", 0, 0.9103, 0.25], ["O", "8f", 0.0891, 0.2345, 0.1355], ["O", "8f", 0.1696, 0.4394, 0.4004]], "relaxed_in": "r²SCAN", "starting_structure": "a calculated one from the Alexandria database"}, "values": {"r²SCAN_gap_without_the_coupling_eV": 3.74, "r²SCAN_gap_with_the_coupling_eV": 3.75, "valence_top_at": "zone-boundary point k = (0.5, 0.5, 0)", "conduction_bottom_at": "Γ", "valence_spin_splitting_meV": 0, "valence_spin_splitting_coefficient_α_eV_Å": 0, "conduction_spin_splitting_meV": 0, "conduction_spin_splitting_coefficient_α_eV_Å": 0}, "ground_state": {"method": "r²SCAN", "program": "dft", "energy_above_hull_meV_per_atom": 24, "magnetic_order": "none"}, "notes_on_the_results": {"notes": ["Without the coupling, neither edge is a threefold level that lies clear of the other bands, so no split-off energy is given."]}, "run_times": {"this_property": ["r²SCAN+SOC single point with band energies (14 atoms, 63 k-points, with a search for the band edges over many further k-points): 15 s on 16 vCPUs (AMD EPYC)."]}}